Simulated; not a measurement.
{"series": "Al in place of Ga at the dislocations of GaSb", "what_changes": "the dislocation", "about": "These values are gathered from the members' own records, and the series may have further members that aren't given here. A pair of members is compared in the methods that have both. The methods disagree on it if two put it in opposite orders, each by more than any stated margin, and it's otherwise too close to tell if one is within that margin. Signs are counted likewise. A percentage is null where the mean size is within the margin. Agreement between methods doesn't show that they're right.", "quantities": [{"quantity": "the binding energy at the best place found, with the Fermi level at mid-gap unless a note says otherwise, in eV (positive for attraction)", "methods_and_checks": ["Plane-wave PAW DFT, on periodic arrays of dislocations 1 to 4 nm apart. r²SCAN relaxed the structures, and the other methods are single points. This kind of calculation missed its small check against measurements. In Si, r²SCAN binds neutral O 44% and neutral B 90% more strongly than measured, and neutral Au 53% more weakly, though measurements average over sites. A weaker check of sites, mostly against images of nitride alloys, passed with 9 of 10: in eight cases in GaN, AlN and diamond (four from one experiment) r²SCAN puts the solute on the observed side of the core, as its size alone would, and in GaN it picks the dislocation that gathers more Al, but not the one that gathers more Mg. Binding energies in other hosts, and the charge levels, are unchecked."], "members": [{"member": "90° Shockley partial (Ga core; double period)", "note": "Its record lists doubts.", "r²SCAN": 0.04, "HSE06": 0.03, "dielectric-dependent r²SCAN hybrid": 0.04}, {"member": "90° Shockley partial (Sb core; double period)", "note": "In r²SCAN the clean cell would itself take up charge at that Fermi level, so the neutral line isn't the true reference there. Its record lists other doubts.", "r²SCAN": 0.03, "HSE06": 0.03, "dielectric-dependent r²SCAN hybrid": 0.04}, {"member": "30° Shockley partial (Ga core)", "note": "Its record lists doubts.", "r²SCAN": 0.04, "HSE06": 0.04, "dielectric-dependent r²SCAN hybrid": 0.04}, {"member": "30° Shockley partial (Sb core)", "note": "Its record lists doubts.", "r²SCAN": 0.03, "HSE06": 0.02, "dielectric-dependent r²SCAN hybrid": 0.03}], "agreement": {"margin": 0.03, "all methods": {"on_each_member's_sign": {"agree": 1, "disagree": 0, "too_close_to_tell": 3}, "on_each_pair's_order": {"agree": 0, "disagree": 0, "too_close_to_tell": 6}}, "HSE06 against r²SCAN": {"on_each_member's_sign": {"agree": 1, "disagree": 0, "too_close_to_tell": 3}, "on_each_pair's_order": {"agree": 0, "disagree": 0, "too_close_to_tell": 6}, "mean_difference": -0.005, "mean_absolute_difference_as_percent_of_the_mean_size": 14.3, "mean_absolute_difference_in_changes_between_members_as_percent_of_their_mean_size": null}, "dielectric-dependent r²SCAN hybrid against r²SCAN": {"on_each_member's_sign": {"agree": 2, "disagree": 0, "too_close_to_tell": 2}, "on_each_pair's_order": {"agree": 0, "disagree": 0, "too_close_to_tell": 6}, "mean_difference": 0.0025, "mean_absolute_difference_as_percent_of_the_mean_size": 7.1, "mean_absolute_difference_in_changes_between_members_as_percent_of_their_mean_size": null}}}]}